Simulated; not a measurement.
{"formula": "Lu6Si4O17", "space_group": "P2/c", "property": "spin–orbit splittings at the band edges", "method": {"name": "r²SCAN with spin–orbit coupling", "program": "dft", "known_error": "In our tests on 11 semiconductors with no atom heavier than tellurium, r²SCAN's split-off energies were typically 5% under the measured ones (in Carrier and Wei, arXiv:cond-mat/0403409), while its gaps are usually too narrow, and its spin splittings have had only one test against measurement (Sakano et al., arXiv:1205.3005)."}, "notes": ["The bands, and so the gap, were made self-consistent with spin–orbit coupling, with no atom moved.", "The crystal has an inversion, which with time reversal keeps every level twofold, so no band's spins are split.", "r²SCAN puts lutetium's filled 4f level too high, so it may form the valence top here or mix into it, where a real crystal's doesn't.", "The remaining notes are on the crystal's structure and ground state.", "The gap in r²SCAN is typically 20 to 30% too narrow, by our tests."], "structure": {"cell": {"a": 10.612, "b": 6.734, "c": 10.361, "beta": 112.04}, "sites": [["Lu", "4g", 0.0745, 0.1557, 0.4277], ["Lu", "4g", 0.3264, 0.4013, 0.6989], ["Lu", "4g", 0.4531, 0.2526, 0.0339], ["Si", "4g", 0.1139, 0.3664, 0.8952], ["Si", "4g", 0.2773, 0.0793, 0.2356], ["O", "2e", 0, 0.5466, 0.25], ["O", "4g", 0.0565, 0.1696, 0.9455], ["O", "4g", 0.1335, 0.1427, 0.2477], ["O", "4g", 0.1432, 0.4524, 0.5066], ["O", "4g", 0.2531, 0.3296, 0.8692], ["O", "4g", 0.2565, 0.0983, 0.6227], ["O", "4g", 0.3478, 0.2709, 0.1909], ["O", "4g", 0.3902, 0.0186, 0.3875], ["O", "4g", 0.4813, 0.4162, 0.61]], "relaxed_in": "r²SCAN", "starting_structure": "a guess, made by putting other elements into another crystal's structure, and relaxing or resizing it with learned potentials"}, "values": {"r²SCAN_gap_without_the_coupling_eV": 5.02, "r²SCAN_gap_with_the_coupling_eV": 4.9, "valence_top_at": "Γ", "conduction_bottom_at": "Γ", "valence_spin_splitting_meV": 0, "valence_spin_splitting_coefficient_α_eV_Å": 0, "conduction_spin_splitting_meV": 0, "conduction_spin_splitting_coefficient_α_eV_Å": 0}, "ground_state": {"method": "r²SCAN", "program": "dft", "energy_above_hull_meV_per_atom": 2, "magnetic_order": "none"}, "notes_on_the_results": {"notes": ["Without the coupling, neither edge is a threefold level that lies clear of the other bands, so no split-off energy is given."]}, "run_times": {"this_property": ["r²SCAN+SOC single point with band energies (54 atoms, 18 k-points, with a search for the band edges over many further k-points): 96 s on 16 vCPUs (AMD EPYC)."]}}